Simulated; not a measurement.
{"formula": "Fe6OF11", "space_group": "Amm2", "property": "magnetic ground state among collinear orders", "method": {"name": "r²SCAN+U (U = 2.5 eV on Fe)", "program": "dft", "known_error": "On oxides and halides with a U in our tests, it told rightly whether a magnet has a net moment or is an antiferromagnet in 158 of 184, missed measured ordered moments by 0.3 μB on average, and gave an order to 10 of 11 that really have none. Its competing phases and elements may have used any of our builds. Put on one zero, their energies agreed within 0.13 meV per atom in nine of ten, but about one magnetic run in fifty ended in another state."}, "notes": ["The moments are spins alone, and a site's is that within a sphere whose radius is about 0.4 of its atom's shortest bond.", "A label such as Fe1 counts that element's sites, in the structure's order.", "In our tests on five chlorides and bromides, the gap in r²SCAN with a U was up to 1.5 eV too narrow. We have tested no fluoride, whose gap may be several eV too narrow."], "caution": "Some of these results are doubtful; see the notes after them.", "structure": {"cell": {"a": 3.219, "b": 20.153, "c": 6.649}, "sites": [["Fe", "2a", 0, 0, 0], ["Fe", "2b", 0.5, 0, 0.4579], ["Fe", "4d", 0, 0.1659, 0.4931], ["Fe", "4e", 0.5, 0.1668, 0.9916], ["O", "2a", 0, 0, 0.2966], ["F", "2a", 0, 0, 0.6835], ["F", "4d", 0, 0.1657, 0.1951], ["F", "4d", 0, 0.1688, 0.7903], ["F", "4e", 0.5, 0.0681, 0.9803], ["F", "4e", 0.5, 0.0973, 0.5005], ["F", "4e", 0.5, 0.2336, 0.4924]], "relaxed_in": "r²SCAN+U (U = 2.5 eV on Fe)", "starting_structure": "a calculated one from the Materials Project"}, "values": {"magnetic_order": "ferrimagnetic", "kind_of_order_is_decided_in_this_method": true, "net_moment_μB_per_formula_unit": 1.0, "magnetisation_T": 0.054, "site_moments_μB": {"Fe1": -3.38, "Fe2": 3.97, "Fe3": -3.42, "Fe4": 3.44, "O": 0.27, "F1": 0.05}, "list_of_orders": [{"order": "the ground state's order (spins opposed in none of the Fe1–Fe1 pairs at 3.23 Å, all of the Fe1–Fe2 pairs at 3.48 Å, all of the Fe3–Fe4 pairs at 3.70 Å, all at 3.72 Å, all of the Fe1–Fe4 pairs at 3.73 Å, all of the Fe3–Fe4 pairs at 3.74 Å and none of the Fe4–Fe4 pairs at 4.73 Å)", "energy_meV_per_magnetic_atom": -44}, {"order": "spins opposed in none of the Fe1–Fe1 pairs at 3.23 Å, all of the Fe1–Fe2 pairs at 3.48 Å, all of the Fe3–Fe4 pairs at 3.70 Å, all at 3.72 Å, all of the Fe1–Fe4 pairs at 3.73 Å, none of the Fe3–Fe4 pairs at 3.74 Å and all of the Fe4–Fe4 pairs at 4.73 Å", "energy_meV_per_magnetic_atom": -41}, {"order": "spins opposed in none of the Fe1–Fe1 pairs at 3.23 Å, all of the Fe1–Fe2 pairs at 3.48 Å, half of the Fe3–Fe4 pairs at 3.70 Å, half at 3.72 Å, half of the Fe1–Fe4 pairs at 3.73 Å, half of the Fe3–Fe4 pairs at 3.74 Å and all of the Fe4–Fe4 pairs at 4.73 Å", "energy_meV_per_magnetic_atom": -37}, {"order": "spins opposed in all of the Fe1–Fe1 pairs at 3.23 Å, half of the Fe1–Fe2 pairs at 3.48 Å, half of the Fe3–Fe4 pairs at 3.70 Å, half at 3.72 Å, half of the Fe1–Fe4 pairs at 3.73 Å, half of the Fe3–Fe4 pairs at 3.74 Å and none of the Fe4–Fe4 pairs at 4.73 Å", "energy_meV_per_magnetic_atom": -36}, {"order": "parallel spins", "energy_meV_per_magnetic_atom": 0}]}, "ground_state": {"method": "r²SCAN+U", "program": "dft", "energy_above_hull_meV_per_atom": 16}, "notes_on_the_results": {"notes": ["By their coarse meshes of k-points, the list's energies can be several meV off.", "Spins are parallel out to 3.22 Å, and opposed in all of the Fe1–Fe2 pairs at 3.44 Å and in all of the Fe3–Fe4 pairs at 3.68 Å.", "This is the lowest state found from 37 collinear starts. The list's distances and energies, per Fe, are from rougher runs with fewer k-points, on the structure relaxed from parallel spins. With the two compared states relaxed and with the full k-points, this state lies 46 meV per Fe below parallel spins. The list leaves out further states, from −36 up.", "The electrons with a U may settle in several states, and this is the lowest that a search found in this cell."]}}